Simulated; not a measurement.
{"formula": "CrRh2", "space_group": "P6_3/mmc", "property": "magnetic ordering temperature, exchange couplings and magnons", "method": {"name": "r²SCAN linear response, with a classical Monte Carlo", "program": "The DFT code and UppASD 6.0.2"}, "notes": ["The spins are turned slightly, with all the electrons free to relax, and the energy is mapped on E = −Σ J e·e over pairs of unit vectors, so a positive J favours parallel spins.", "The response is on a k-mesh of 576 points, with 132 empty bands and a smearing of 0.1 eV.", "The model leaves out anisotropy, which can hold a collinear order against a small gain.", "The Curie–Weiss temperature is much rougher than an ordering temperature, and can have the wrong sign where couplings compete.", "A coupling's neighbours are the number of such pairs that an atom of its first site has, on average.", "The remaining notes are on the crystal's structure and ground state.", "r²SCAN puts the magnetic metals Cr, Fe and Co too low in energy beside many of their compounds, so one that has been made can seem unstable, most of all where that element is among its competing phases.", "r²SCAN can give a metal moments that are too large, or that the real one lacks, and can choose the wrong order."], "caution": "Some of these results are doubtful; see the notes after them.", "structure": {"cell": {"a": 2.697, "c": 12.861}, "sites": [["Cr", "2b", 0, 0, 0.25], ["Rh", "4f", "1/3", "2/3", 0.0912]], "relaxed_in": "r²SCAN", "starting_structure": "a calculated one from the Alexandria database"}, "values": {"neel_temperature_K": null, "mean_field_temperature_K": null, "curie_weiss_temperature_K": -1440, "model_keeps_the_order": false, "magnon_bandwidth_meV": null, "mean_spins_with_what_they_induce_μB": {"Cr": 1.88}, "chief_couplings": [{"pair": "Cr–Cr", "distance_Å": 2.7, "neighbours": 4, "spins": "opposed", "J_meV": -97.3}, {"pair": "Cr–Cr", "distance_Å": 2.7, "neighbours": 2, "spins": "parallel", "J_meV": -48.0}, {"pair": "Cr–Cr", "distance_Å": 4.67, "neighbours": 2, "spins": "parallel", "J_meV": -2.9}, {"pair": "Cr–Cr", "distance_Å": 4.67, "neighbours": 4, "spins": "opposed", "J_meV": -2.1}, {"pair": "Cr–Cr", "distance_Å": 5.39, "neighbours": 4, "spins": "parallel", "J_meV": 6.5}, {"pair": "Cr–Cr", "distance_Å": 5.39, "neighbours": 2, "spins": "parallel", "J_meV": -1.8}, {"pair": "Cr–Cr", "distance_Å": 6.97, "neighbours": 4, "spins": "parallel", "J_meV": 8.0}, {"pair": "Cr–Cr", "distance_Å": 6.97, "neighbours": 4, "spins": "parallel", "J_meV": 5.6}, {"pair": "Cr–Cr", "distance_Å": 6.97, "neighbours": 4, "spins": "opposed", "J_meV": 1.4}, {"pair": "Cr–Cr", "distance_Å": 7.95, "neighbours": 12, "spins": "33% opposed", "J_meV": {"from": -1.1, "to": 5.3}}]}, "ground_state": {"method": "r²SCAN", "program": "dft", "energy_above_hull_meV_per_atom": 66, "magnetic_order": "antiferromagnetic"}, "notes_on_the_results": {"notes": ["In this calculation it is a metal.", "All of one atom's couplings add up to: Cr +377 meV. In such a sum each counts as positive where it favours this order. The model fades them out between 7 and 14 Å, and each sum is of the faded ones, though the chief couplings are given whole. Pairs that the crystal's symmetry relates have different couplings in this order, which no Heisenberg model on a rigid lattice would give. One cause may be that the order strains the cell, so that the pairs' lengths differ from those listed by up to 0.04 Å. The couplings are therefore averaged for all but the magnons, and then add up to: Cr +207 meV. In the model, parallel spins lie 289 meV per spin above this order, with the structure held.", "Cooled in UppASD, the model ends in a spiral or canted state, 20 meV per spin below this order. That gain is 16.3% of the cooled state's energy. In that state the Cr–Cr pairs at 2.70 Å that are parallel in this order have a mean cosine of −0.50, and the Cr–Cr pairs at 2.70 Å that are opposed in this order have a mean cosine of −0.50.", "In a classical Monte Carlo (UppASD) the cooled state orders at 413 K, against 959 K in mean field. Since that state isn't the collinear order that was calculated, neither of its temperatures is given as a value. Couplings from small turns may not hold so far from the calculated order, so they suggest only that turning some spins would lower it.", "The remaining notes are on the crystal's structure and ground state.", "Another structure of this formula, one from Alexandria in space group Pnma, lies 14 meV per atom below the crystal.", "In its magnetic order, a distortion strains the crystal by up to 0.6% and shifts atoms by up to 0.02 Å, which is averaged out in the structure that is given."]}, "run_times": {"this_property": ["r²SCAN single point (12 atoms, 100 k-points, spin-polarised, light settings): 12 s on 4 vCPUs (AMD EPYC).", "r²SCAN single point with exchange couplings (12 atoms, 576 k-points, spin-polarised): 63 min on 16 vCPUs (AMD EPYC).", "UppASD, classical Heisenberg Monte Carlo temperature scan with the model's ground state and spin waves (4 spins and 592 couplings per cell, supercells of some thousands of spins): 62 s on 16 vCPUs (AMD EPYC).", "Together these used 17 vCPU-hours."]}}